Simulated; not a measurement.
{"formula": "Ba3Mn2ScO9", "space_group": "P-3m1", "property": "optical response and colour of a metal", "method": {"name": "r²SCAN+U (U = 1.7 eV on Mn)", "program": "dft", "known_error": "In our tests on 21 metals, its reflectance near 633 nm missed the measured one by 4 percentage points in the median, but by 19 to 28 in copper, TiN and AuAl₂, and in an earlier test by 38 in VN."}, "notes": ["The spectrum is that of independent particles, without local fields or spin–orbit coupling. The free electrons' damping isn't calculated, but taken as 0.1 eV. The transitions between bands are smeared by 0.1 eV, and their lifetimes, which would smooth peaks and dips, are left out.", "A reflectance is a flat surface's at normal incidence, and the colour is that of its mirror reflection in daylight. They and ε are means over polarisations. The film is free-standing and has that mean ε, and the sunlight is AM1.5G. The sphere is far smaller than the wavelength, and a value for a range is a mean over photon energy. The dip is the lowest clear local minimum from 390 to 750 nm, and its place is only rough.", "These are the figures of the magnetic order that is given, and can change much with that order. The plasma energy and colour can be far off if the moments are false.", "The lowest plasmon is taken as the first energy at which ε₁ rises through zero with an ε₂ under 2, or under 5 if that zero is sharp. The strongest peak of energy loss can lie far higher.", "The remaining notes are on the crystal's structure and ground state.", "r²SCAN+U can choose the wrong magnetic order, or give one to a crystal that really has none."], "caution": "The crystal's structure or ground state is in some doubt; see the notes after the results.", "values": {"unscreened_plasma_energy_of_free_electrons_eV": 1.44, "least_unscreened_plasma_energy_over_polarisations_eV": 1.05, "polarisation_of_plasmon_and_onset": "across c", "lowest_plasmon_eV": 0.83, "interband_onset_eV": null, "width_of_clear_window_above_plasmon_eV": 0.0, "reflectance_percent": {"450 nm": 18, "550 nm": 22, "633 nm": 24, "650 nm": 24}, "permittivity_at_633_nm": {"ε1": 7.5, "ε2": 2.9}, "dip_in_reflectance": {"wavelength_nm": 430, "reflectance_percent": 16}, "interband_ε2": {"0.5 eV": 6.6, "0.75 eV": 2.0, "1 eV": 0.73, "1.25 eV": 0.16, "1.5 eV": 0.07, "2 eV": 3.1, "3 eV": 1.8, "5 eV": 3.4}, "colour_CIELAB": {"L*": 54, "a*": 1, "b*": 7, "C*": 7}, "sunlight_absorbed_by_an_opaque_piece_percent": 80, "daylight_through_a_10_nm_film_percent": 66, "width_of_hyperbolic_range_eV": 0.0, "absorption_of_a_small_sphere_in_water_um2_per_um3": {"400 to 700 nm": 8.1, "700 to 1350 nm": 1.1}, "mean_interband_ε2_from_800_to_2500_nm": 1.4}, "structure": {"cell": {"a": 5.645, "c": 6.934}, "sites": [["Ba", "1a", 0, 0, 0], ["Ba", "2d", "1/3", "2/3", 0.3287], ["Mn", "2d", "1/3", "2/3", 0.8301], ["Sc", "1b", 0, 0, 0.5], ["O", "3e", 0.5, 0, 0], ["O", "6i", 0.1752, 0.8248, 0.6777]], "relaxed_in": "r²SCAN+U (U = 1.7 eV on Mn)", "starting_structure": "a calculated one from the Alexandria database"}, "ground_state": {"method": "r²SCAN+U", "program": "dft", "energy_above_hull_meV_per_atom": 63, "magnetic_order": "ferromagnetic", "kind_of_order_is_decided_in_this_method": false}, "notes_on_the_results": {"notes": ["The free electrons' plasma energy is 1.44 eV (1.6 across c and 1.1 along c). The plasmon is given for light polarised across c, where the crystal conducts best. With the transitions between bands, the lowest plasmon lies at 0.83 eV, where that polarisation's ε₁ rises through zero and ε₂, with the free electrons' part, is 1.5. By axis, the lowest plasmons are: 0.83 eV across c and none under 8 eV (a zero at 0.33 eV is too damped) along c.", "Up to 8 eV, the mean ε₂ of the transitions between bands has local peaks of 4.0 at 2.2 eV, 5.8 at 4.2 eV and 4.9 at 6.3 eV. For light polarised across c, the ε₂ of the transitions between bands is already over 1 at 0.3 eV, the lowest energy that is looked at, so no onset is given. But it falls under 1 higher up. Counting only energies below 5 eV, it stays there longest from 0.86 eV, and that stretch ends at 1.78 eV. It is over 1 at the plasmon, so no clear window, in which it would stay under 1, opens there.", "Between 0.5 and 5 eV, a small sphere of it in water absorbs with its most prominent peak at 4.88 eV, where its cross-section for each volume is 54 μm² per μm³ and ε is 1.1 + 4.3i for the polarisation that absorbs most. The sphere's plasmon needs ε₁ near −3.5 and a small ε₂.", "From 0.34 eV to 0.40 eV, ε₁ is negative for one polarisation and positive for another, and that is the widest of several such stretches. But to count as hyperbolic it has to be larger in size than ε₂ in both, and no such range is 0.05 eV wide. Within that stretch it comes nearest at 0.36 eV, where ε is −20 + 12i across c and 0.95 + 17i along c.", "The remaining notes are on the crystal's structure and ground state.", "Another structure of this formula, one built by analogy with a form of Ba₃ErMn₂O₉, in space group P6_3/mmc, lies 58 meV per atom below the crystal.", "The magnetic order is undecided, since the lowest states are too close to rank with confidence.", "The ground state's Fermi level lies about 0.3 eV below a gap of about 1.2 eV, with 1 hole between them for every 15 atoms.", "The crystal comes out as a metal with its U, which suits insulators: a U favours moments, and an order of charges or orbitals that would open a gap can be missed."]}, "run_times": {"this_property": ["r²SCAN+U single point with independent-particle optics (15 atoms, 1,152 k-points, 157 bands, k·p interpolation between the k-points, spin-polarised): 2.5 min on 16 vCPUs (Intel Xeon)."]}}